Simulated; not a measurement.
{"formula": "La3Ni2Rh2Ge4", "space_group": "Immm", "property": "orbital make-up of the electronic states", "method": {"name": "r²SCAN, with Löwdin's projections of the states", "program": "our DFT code", "known_error": "In our tests on 61 crystals, our DFT code and VASP agreed within 0.05 eV on a centre and 1 point on a share nine times in ten, but another choice of orbitals often changes a share by 10 to 60% of itself, and typically moves a centre by 0.1 eV, or by 0.3 for an early metal's d and 0.7 for a metal's p."}, "notes": ["Our DFT code projects the states on free atoms' orbitals, made orthogonal by Löwdin's method, and our own script averages over energy, so counts and shares are approximate.", "A shell's centre is the mean energy of the middle 80% of its filled states, over all its element's atoms, and its marks are the means around their 10% and 90% points. Its count includes its share of the bonds, so a formally empty shell has one too.", "Energies are from the Fermi level, and states are counted down to −12 eV, or −17 for La 5d, Ge 4s and Ge 4p. A shell may have gaps between its marks, so its centre is a mean and needn't be a level. Weight in a distant band can pull a mark far out, and the centre too.", "Densities of states are of both spins, and are converged to about 5%, except beside narrow peaks and in dips. Those at the Fermi level are averaged over about 0.1 eV, so beside a steep edge they take in its tail.", "The rest of the states lies in shells that aren't named, such as most elements' outer s, or in no orbital, as between the atoms. Most metals' empty p shells aren't projected on, so their neighbours' counts and shares take in part of that weight.", "The d shell of La is wide enough to take in part of the neighbours' states, so its weight in the filled states and at the Fermi level can be too high.", "The f shell of La is empty in the free atom, so its count is mixed in from other states, and its weight in the filled states and at the Fermi level depends much on the projection."], "values": {"filled_shells": {"La 5d": {"electrons_per_atom": 2.0, "centre_eV": -2.58, "lower_mark_eV": -7.6, "upper_mark_eV": -0.4}, "La 4f": {"electrons_per_atom": 0.2, "centre_eV": -1.7, "lower_mark_eV": -4.5, "upper_mark_eV": -0.3}, "Ni 3d": {"electrons_per_atom": 8.9, "centre_eV": -1.96, "lower_mark_eV": -3.3, "upper_mark_eV": -0.8}, "Rh 4d": {"electrons_per_atom": 8.4, "centre_eV": -2.35, "lower_mark_eV": -3.8, "upper_mark_eV": -1.0}, "Ge 4s": {"electrons_per_atom": 1.4, "centre_eV": -8.92, "lower_mark_eV": -10.0, "upper_mark_eV": -5.1}, "Ge 4p": {"electrons_per_atom": 2.9, "centre_eV": -2.97, "lower_mark_eV": -5.3, "upper_mark_eV": -0.6}}, "states_at_the_fermi_level_per_eV_per_atom": 0.63, "mean_states_per_eV_per_atom_in_ranges_from_the_fermi_level": {"−1.5 to 0 eV": 0.77, "−0.3 to 0 eV": 0.58, "0 to 0.3 eV": 0.67, "0 to 1.5 eV": 0.55}, "shares_at_the_fermi_level_percent": {"Ge 4p": 29, "La 5d": 24, "Ni 3d": 20, "Rh 4d": 15, "La 4f": 4, "Ge 4s": 2, "the rest": 6}, "states_at_the_fermi_level_per_eV_per_atom_of_its_element": {"La 5d": 0.55, "La 4f": 0.09, "Ni 3d": 0.7, "Rh 4d": 0.53, "Ge 4s": 0.03, "Ge 4p": 0.51}}, "structure": {"cell": {"a": 4.191, "b": 4.229, "c": 24.752}, "sites": [["La", "2a", 0, 0, 0], ["La", "4j", 0.5, 0, 0.351], ["Ni", "4i", 0, 0, 0.2493], ["Rh", "4j", 0.5, 0, 0.1025], ["Ge", "4i", 0, 0, 0.4493], ["Ge", "4j", 0.5, 0, 0.204]], "relaxed_in": "r²SCAN", "starting_structure": "a calculated one, made by putting other elements into a structure from the Materials Project or the Crystallography Open Database and relaxing it with the learned potential PET-OMat"}, "ground_state": {"method": "r²SCAN", "program": "our DFT code", "energy_above_hull_meV_per_atom": 28, "magnetic_order": "none"}, "notes_on_the_results": {"notes": ["Within 1.5 eV of the Fermi level the density of states, per eV and atom and averaged over about 0.1 eV, is highest (1.56) at the lower end of that range. Within 1.5 eV of the Fermi level it is lowest (0.43) at +1.05 eV."]}, "run_times": {"this_property": ["Our DFT code, r²SCAN single point with density of states (11 atoms, 9×9×9 k-mesh, 16×16×16 k-mesh for the density of states): 93 s on 16 vCPUs (AMD EPYC)."]}}